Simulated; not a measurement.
{"formula": "Sr2AlGeP", "space_group": "P2_1/m", "property": "dielectric response", "method": {"name": "r²SCAN perturbation theory for the field, and r²SCAN+rVV10 finite displacements for the vibrations, at 0 K", "program": "dft", "known_error": "In our tests against measurements, in r²SCAN, electronic permittivities of main-group and closed-shell compounds were typically 4% too high (65 crystals), and static ones under 20 were 4% off (85, mostly measured at room temperature)."}, "notes": ["In our tests on crystals that have gaps under 1.5 eV and no Pb or Bi, the electronic permittivity was up to 40% off.", "The indices and the reflectance, at normal incidence, hold well below the gap and above the vibrations, and the polarisability is by Clausius and Mossotti's relation. A single permittivity is a mean over directions, and the single index and the reflectance follow from the mean electronic permittivity. The principal indices are listed lowest first, and the birefringence is their spread.", "Tensors have x along a and y in the plane of a and b, and a Born tensor is that of the atom at its site's listed position, with a row for each direction of the field. An element's sites are numbered in the structure's order.", "The listed frequencies are harmonic, at Γ and transverse, with each degenerate set given once. Stability away from Γ wasn't calculated."], "caution": "Some of these results are doubtful; see the notes after them.", "structure": {"cell": {"a": 7.521, "b": 4.246, "c": 9.296, "beta": 107.16}, "sites": [["Sr", "2e", 0.176, 0.25, 0.4004], ["Sr", "2e", 0.2295, 0.25, 0.9625], ["Al", "2e", 0.5078, 0.25, 0.7311], ["Ge", "2e", 0.6812, 0.25, 0.3031], ["P", "2e", 0.8235, 0.25, 0.8238]], "relaxed_in": "r²SCAN+rVV10", "starting_structure": "a calculated one from the Alexandria database"}, "values": {"static_permittivity": 19.6, "electronic_permittivity": 11.8, "ionic_permittivity": 7.8, "refractive_index": 3.44, "principal_refractive_indices": [3.08, 3.293, 3.894], "birefringence": 0.814, "reflectance_below_the_gap": 0.302, "electronic_polarisability_Å3_per_formula_unit": 26.5, "static_permittivity_tensor": [[18.4, 0, 0.9], [0, 22.2, 0], [0.9, 0, 18.3]], "electronic_permittivity_tensor": [[10.3, 0, 0.7], [0, 15.2, 0], [0.7, 0, 10.1]], "born_charges_e": [{"site": "Sr1", "mean": 2.2, "tensor": [[2.2, 0, 0.06], [0, 2.13, 0], [-0.05, 0, 2.28]]}, {"site": "Sr2", "mean": 2.52, "tensor": [[2.53, 0, -0.02], [0, 2.08, 0], [0.16, 0, 2.95]]}, {"site": "Al", "mean": 1.86, "tensor": [[1.52, 0, 0.47], [0, 3.58, 0], [0.51, 0, 0.48]]}, {"site": "Ge", "mean": -3.2, "tensor": [[-2.22, 0, 0.03], [0, -4.86, 0], [0, 0, -2.52]]}, {"site": "P", "mean": -3.38, "tensor": [[-4.02, 0, -0.53], [0, -2.93, 0], [-0.62, 0, -3.19]]}], "infrared_active_frequencies_cm-1": [78, 98, 98, 104, 119, 156, 196, 228, 236, 250, 287, 462], "permittivity_that_each_adds": [1.13, 1.69, 0.49, 0.06, 1.21, 0.11, 0.0, 0.55, 0.78, 0.23, 1.24, 0.3], "other_optical_frequencies_cm-1": [64, 66, 70, 83, 89, 106, 109, 116, 143, 204, 232, 236, 251, 289, 473], "highest_polar_longitudinal_frequency_cm-1": 482}, "ground_state": {"method": "r²SCAN+rVV10", "program": "dft", "energy_above_hull_meV_per_atom": 47, "magnetic_order": "none"}, "notes_on_the_results": {"notes": ["The least direct gap is only 0.85 eV in r²SCAN+rVV10, whose gaps are usually too narrow, so the electronic permittivity and the figures that grow with it may be too large. In our tests r²SCAN's ε∞ was 7% above measurement in GaAs, but 29% in Cu₂O, whose band edge has d states.", "Of the 7.80 that the ions add to the mean permittivity, 1.69 comes from the vibration at 98 cm⁻¹ (kinetic energy 61% Ge and 36% Sr), 1.24 from that at 287 cm⁻¹ (74% Al and 25% Ge) and 1.21 from that at 119 cm⁻¹ (50% Sr and 48% Ge). The lowest vibration that adds 0.1 or more is at 78 cm⁻¹ (80% Sr and 17% Ge), and adds 1.13. The polar vibrations' mean frequency, weighted by what each adds and taken over inverse squares, is 119 cm⁻¹.", "The lowest optical vibration's kinetic energy is 68% Sr, 12% P and 12% Ge, and the highest one's 59% Al and 40% P.", "The structure's symmetry forbids piezoelectricity.", "The remaining notes are on the crystal's structure and ground state.", "In r²SCAN+rVV10, a gap as narrow as this crystal's is often half the real one, or less."]}, "run_times": {"this_property": ["r²SCAN+rVV10 finite-difference Γ-point phonons with their ground state (10 atoms, 84 k-points): 2.0 min on 16 vCPUs (Intel Xeon).", "r²SCAN DFPT permittivity and Born charges with their ground state (10 atoms, 84 k-points, 360-point k-mesh for the density and further k-points of its own for the field's response): 1.8 min on 16 vCPUs (AMD EPYC).", "Together these used 60 vCPU-minutes."]}}